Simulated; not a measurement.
{"formula": "Pd4Cu3Ga2", "space_group": "P-3m1", "property": "orbital make-up of the electronic states", "method": {"name": "r²SCAN, with Löwdin's projections of the states", "program": "our DFT code", "known_error": "In our tests on 61 crystals, our DFT code and VASP agreed within 0.05 eV on a centre and 1 point on a share nine times in ten, but another choice of orbitals often changes a share by 10 to 60% of itself, and typically moves a centre by 0.1 eV, or by 0.3 for an early metal's d and 0.7 for a metal's p."}, "notes": ["Our DFT code projects the states on free atoms' orbitals, made orthogonal by Löwdin's method, and our own script averages over energy, so counts and shares are approximate.", "A shell's centre is the mean energy of the middle 80% of its filled states, over all its element's atoms, and its marks are the means around their 10% and 90% points. Its count includes its share of the bonds, so a formally empty shell has one too.", "Energies are from the Fermi level, and states are counted down to −12 eV, or −17 for Ga 4s and Ga 4p. A shell may have gaps between its marks, so its centre is a mean and needn't be a level. Weight in a distant band can pull a mark far out, and the centre too.", "Densities of states are of both spins, and are converged to about 5%, except beside narrow peaks and in dips. Those at the Fermi level are averaged over about 0.1 eV, so beside a steep edge they take in its tail.", "The rest of the states lies in shells that aren't named, such as most elements' outer s, or in no orbital, as between the atoms. Most metals' empty p shells aren't projected on, so their neighbours' counts and shares take in part of that weight."], "values": {"filled_shells": {"Pd 4d": {"electrons_per_atom": 9.4, "centre_eV": -3.45, "lower_mark_eV": -5.4, "upper_mark_eV": -1.6}, "Cu 3d": {"electrons_per_atom": 9.8, "centre_eV": -2.72, "lower_mark_eV": -4.3, "upper_mark_eV": -1.6}, "Ga 4s": {"electrons_per_atom": 1.2, "centre_eV": -7.31, "lower_mark_eV": -9.2, "upper_mark_eV": -1.7}, "Ga 4p": {"electrons_per_atom": 2.3, "centre_eV": -4.15, "lower_mark_eV": -6.5, "upper_mark_eV": -0.8}}, "states_at_the_fermi_level_per_eV_per_atom": 0.19, "mean_states_per_eV_per_atom_in_ranges_from_the_fermi_level": {"−1.5 to 0 eV": 0.48, "−0.3 to 0 eV": 0.21, "0 to 0.3 eV": 0.25, "0 to 1.5 eV": 0.31}, "shares_at_the_fermi_level_percent": {"Ga 4p": 32, "Pd 4d": 30, "Cu 3d": 14, "Ga 4s": 5, "the rest": 20}, "states_at_the_fermi_level_per_eV_per_atom_of_its_element": {"Pd 4d": 0.13, "Cu 3d": 0.08, "Ga 4s": 0.044, "Ga 4p": 0.28}}, "structure": {"cell": {"a": 4.207, "c": 7.92}, "sites": [["Pd", "2c", 0, 0, 0.3246], ["Pd", "2d", "1/3", "2/3", 0.1112], ["Cu", "1a", 0, 0, 0], ["Cu", "2d", "1/3", "2/3", 0.4631], ["Ga", "2d", "1/3", "2/3", 0.7774]], "relaxed_in": "r²SCAN", "starting_structure": "a calculated one from the Alexandria database"}, "ground_state": {"method": "r²SCAN", "program": "our DFT code", "energy_above_hull_meV_per_atom": 25, "magnetic_order": "none"}, "notes_on_the_results": {"notes": ["Within 1.5 eV of the Fermi level the density of states, per eV and atom and averaged over about 0.1 eV, is highest (1.95) at the lower end of that range. Within 1.5 eV of the Fermi level it is lowest (0.19) at the Fermi level."]}, "run_times": {"this_property": ["Our DFT code, r²SCAN single point with density of states (9 atoms, 500 k-points, 2,916-point k-mesh for the density of states): 11 s on 16 vCPUs (AMD EPYC)."]}}